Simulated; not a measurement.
{"formula": "Ta3Te2S4", "space_group": "P3m1", "property": "band gap", "method": {"name": "HSE06, without phonons or spin–orbit coupling", "program": "dft", "known_error": "In our tests HSE06 left no gap in two magnets that are measured to have one of about 1 eV or more."}, "notes": ["The calculation keeps the crystal's symmetry, so it could miss a gap that needs orbitals or charges to order, or atoms to pair.", "Spin–orbit coupling, which is left out, can open a gap in a partly filled 4d or 5d shell.", "An atomic sphere holds only a third to three quarters of a 4d or 5d ion's spin.", "The remaining notes are on the crystal's structure and ground state.", "The magnetic orders were compared without spin–orbit coupling, which is strong on Ta, and can change which is lowest.", "r²SCAN+rVV10 can give a metal moments that are too large, or that the real one lacks, and can choose the wrong order."], "caution": "The crystal's structure or ground state is in some doubt; see the notes after the results.", "values": {"band_gap_eV": 0.0, "sizes_of_the_largest_moments_within_atomic_spheres_μB": {"Ta": 0.36, "Te": 0.13}}, "structure": {"cell": {"a": 3.388, "c": 20.205}, "sites": [["Ta", "1a", 0, 0, 0], ["Ta", "1a", 0, 0, 0.3624], ["Ta", "1b", "1/3", "2/3", 0.6647], ["Te", "1b", "1/3", "2/3", 0.0979], ["Te", "1b", "1/3", "2/3", 0.9019], ["S", "1a", 0, 0, 0.589], ["S", "1a", 0, 0, 0.7411], ["S", "1b", "1/3", "2/3", 0.2861], ["S", "1b", "1/3", "2/3", 0.4382]], "relaxed_in": "r²SCAN+rVV10", "starting_structure": "a calculated one from the Alexandria database"}, "ground_state": {"method": "r²SCAN+rVV10", "program": "dft", "energy_above_hull_meV_per_atom": 118, "band_gap_eV": 0.0, "band_gap_with_spin_orbit_eV": 0.0, "magnetic_order": "ferrimagnetic", "kind_of_order_is_decided_in_this_method": false}, "notes_on_the_results": {"notes": ["Neither spin has a gap at the Fermi level in HSE06.", "The remaining notes are on the crystal's structure and ground state.", "The magnetic order is undecided, since the lowest states are too close to rank with confidence.", "Spin–orbit coupling takes the ground state's density of states at the Fermi level from 0.62 to 0.83 per eV per atom. So large a change may come from a sharp peak, and is then unreliable."]}, "run_times": {"this_property": ["HSE06 single point with band energies (9 atoms, 144 k-points, bands at 7 k-points, spin-polarised): 3.5 min on 16 vCPUs (Intel Xeon).", "HSE06 single point with band energies (9 atoms, 144 k-points, bands at 7 k-points, spin-polarised): 69 s on 32 vCPUs (AMD EPYC).", "PBEsol+U single point, 6 runs (9 atoms, 25 k-points, spin-polarised): 5 to 11 s each on 4 vCPUs (AMD EPYC), summing to 48 s.", "PBEsol+U search for the lowest filling of the orbitals (9 atoms, 25 k-points, spin-polarised, light settings): 9 s on 4 vCPUs (AMD EPYC).", "Together these used 97 vCPU-minutes."]}}